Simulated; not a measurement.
{"formula": "Zr6FeGa2", "space_group": "P-62m", "property": "phonon spectrum", "method": {"name": "harmonic phonons by finite displacements in r²SCAN", "program": "The DFT code for the forces and phonopy 4.13 for the interpolation, with our own scripts for the force constants and sums", "known_error": "In our tests on crystals that r²SCAN makes magnetic metals, the highest optical frequency at Γ, without any longitudinal shift, was typically 4% from the measured one and at worst 19% (12 crystals), but it gave a stable ferromagnet (hcp Co) a large imaginary mode in two programs."}, "notes": ["The force constants are from frozen waves at 9 distinct wavevectors, on a superlattice that is at least 13 Å across. The softest waves were calculated again with more k-points.", "Its magnetic state has less symmetry than its space group, as has any distortion that comes with it, which can split modes, and where it makes two kinds of one named point, the softer is listed.", "The electrons are smeared by 0.15 eV, which weakens any anomaly that comes from the Fermi surface.", "The sums over the modes are given whether or not the crystal survives to each temperature, and leave out anharmonicity, thermal expansion, the electrons' part and the spins' part.", "The k-points can move a metal's low modes far: in our tests a denser mesh raised one by half in one metal, and made a large imaginary one real in another.", "The spectrum is that of this magnetic state, and weak moments that the real metal lacks could hide an instability.", "An instability that the Fermi surface causes between the calculated wavevectors could be missed, as could a weak one to a uniform strain.", "The Debye temperature is that of a Debye spectrum with the same mean frequency, and can lie far from the usual one, which rests on the sound waves.", "The dispersion's lines are in the reciprocal axes of the conventional cell, and run from Γ up to the wave that doubles the primitive cell. A point with * is interpolated, which is least sure for the lowest branches, and can make a real mode imaginary. The moments make some equivalent directions unlike. Each line is only one of those, and its indices don't say which.", "The remaining notes are on the crystal's structure and ground state.", "r²SCAN puts the magnetic metals Cr, Fe and Co too low in energy beside many of their compounds, so one that has been made can seem unstable, most of all where that element is among its competing phases.", "r²SCAN can give a metal moments that are too large, or that the real one lacks, and can choose the wrong order."], "structure": {"cell": {"a": 7.844, "c": 3.363}, "sites": [["Zr", "3f", 0.4021, 0, 0], ["Zr", "3g", 0.7501, 0, 0.5], ["Fe", "1a", 0, 0, 0], ["Ga", "2d", "1/3", "2/3", 0.5]], "relaxed_in": "r²SCAN", "starting_structure": "a calculated one from the Materials Project"}, "values": {"has_imaginary_modes": false, "highest_frequency_cm-1": 243, "optical_frequencies_at_gamma_cm-1": [103, 104, 110, 110, 114, 114, 117, 118, 122, 123, 133, 135, 163, 170, 171, 174, 179, 180, 182, 193, 195, 212, 212, 215], "frequencies_at_zone_boundary_cm-1": {"A": [13, 77, 83, 84, 85, 88, 124, 125, 125, 133, 133, 140, 144, 149, 150, 160, 161, 164, 164, 173, 174, 180, 184, 186, 186, 187, 243], "L": [42, 78, 84, 98, 100, 103, 104, 110, 119, 130, 135, 138, 138, 142, 142, 157, 165, 166, 179, 179, 180, 182, 185, 186, 186, 189, 236], "M": [60, 66, 69, 69, 100, 104, 108, 109, 114, 115, 118, 128, 129, 138, 144, 150, 154, 163, 170, 174, 182, 183, 191, 201, 210, 214, 217]}, "dispersion_cm-1": {"(ζ, 0, 0)": {"ζ = 0": [0, 0, 0, 103, 104, 110, 110, 114, 114, 117, 118, 122, 123, 133, 135, 163, 170, 171, 174, 179, 180, 182, 193, 195, 212, 212, 215], "ζ = 1/4*": [33, 34, 62, 91, 95, 103, 105, 111, 113, 116, 124, 125, 130, 136, 143, 155, 160, 169, 172, 177, 179, 187, 190, 196, 212, 215, 215], "ζ = 1/2": [60, 66, 69, 69, 100, 104, 108, 109, 114, 115, 118, 128, 129, 138, 144, 150, 154, 163, 170, 174, 182, 183, 191, 201, 210, 214, 217]}, "(ζ, ζ, 0)": {"ζ = 0": [0, 0, 0, 103, 104, 110, 110, 114, 114, 117, 118, 122, 123, 133, 135, 163, 170, 171, 174, 179, 180, 182, 193, 195, 212, 212, 215], "ζ = 1/3*": [73, 74, 74, 79, 79, 80, 111, 115, 122, 123, 123, 126, 126, 137, 149, 151, 152, 155, 166, 166, 185, 189, 191, 204, 204, 214, 218], "ζ = 1/2": [60, 66, 69, 69, 100, 104, 108, 109, 114, 115, 118, 128, 129, 138, 144, 150, 154, 163, 170, 174, 182, 183, 191, 201, 210, 214, 217]}, "(0, 0, ζ)": {"ζ = 0": [0, 0, 0, 103, 104, 110, 110, 114, 114, 117, 118, 122, 123, 133, 135, 163, 170, 171, 174, 179, 180, 182, 193, 195, 212, 212, 215], "ζ = 1/4": [68, 68, 81, 86, 89, 98, 104, 121, 122, 123, 124, 128, 141, 142, 143, 163, 167, 168, 168, 180, 180, 183, 198, 199, 201, 201, 231], "ζ = 1/2": [13, 77, 83, 84, 85, 88, 124, 125, 125, 133, 133, 140, 144, 149, 150, 160, 161, 164, 164, 173, 174, 180, 184, 186, 186, 187, 243]}}, "density_of_states": {"bin_width_cm-1": 20, "percent_of_modes": [0, 1, 3, 5, 11, 11, 16, 14, 13, 18, 5, 3, 0]}, "mean_frequency_cm-1": 142, "mean_frequency_by_element_cm-1": {"Zr": 137, "Fe": 165, "Ga": 148}, "debye_temperature_of_the_mean_frequency_K": 273, "widest_gap_cm-1": 0, "zero_point_energy_meV_per_atom": 26.5, "vibrational_free_energy_meV_per_atom": {"50 K": 26, "100 K": 22, "200 K": 1, "298 K": -32, "600 K": -175, "1000 K": -425}, "vibrational_entropy_J_per_K_mol_atoms": {"50 K": 3.7, "100 K": 12.7, "200 K": 27.0, "298 K": 36.3, "600 K": 53.4, "1000 K": 66.0}, "isochoric_heat_capacity_J_per_K_mol_atoms": {"50 K": 8.3, "100 K": 17.6, "200 K": 22.7, "298 K": 23.9, "600 K": 24.7, "1000 K": 24.8}, "isochoric_specific_heat_at_298_K_J_per_g_K": 0.29, "mean_on_site_force_constant_N_per_m": {"Zr": 110, "Fe": 98, "Ga": 99}, "rms_displacement_along_one_axis_at_298_K_Å": {"Zr": 0.083, "Fe": 0.09, "Ga": 0.095}, "rms_displacement_along_one_axis_at_0_K_Å": {"Zr": 0.039, "Fe": 0.046, "Ga": 0.044}, "rms_displacement_by_axis_at_298_K_Å": {"Zr": {"c": 0.087, "perpendicular to c": 0.081}, "Fe": {"c": 0.082, "perpendicular to c": 0.095}, "Ga": {"c": 0.119, "perpendicular to c": 0.08}}}, "ground_state": {"method": "r²SCAN", "program": "dft", "energy_above_hull_meV_per_atom": 40, "magnetic_order": "antiferromagnetic"}, "notes_on_the_results": {"notes": ["The zone's boundary is listed only where a wave doubles the cell. The softest mode there has 55% of its kinetic energy on Ga and 45% on Zr. Ga moves furthest.", "The spectrum has no gap wider than 6 cm⁻¹.", "The forces are those of its calculated antiferromagnetic order at 0 K."]}, "run_times": {"this_property": ["r²SCAN single point, 81 runs (spin-polarised): from 69 s (18 atoms, 256 k-points) to 16 min (36 atoms, 128 k-points) on 16 vCPUs, summing to 7.2 h.", "r²SCAN single point, 39 runs (spin-polarised): from 3.8 min (72 atoms, 64 k-points) to 16 min (36 atoms, 360 k-points) on 32 vCPUs, summing to 4.9 h.", "phonopy, phonon spectrum and thermal properties from given force constants (9 atoms): 2 s on 4 vCPUs (Intel Xeon).", "phonopy, phonon density of states from given force constants (9 atoms): 1 s on 4 vCPUs (Intel Xeon).", "phonopy, phonon dispersion from given force constants (9 atoms): 1 s on 4 vCPUs (Intel Xeon).", "Together these used 273 vCPU-hours."]}}